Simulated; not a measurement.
{"formula": "SrPbSn2Br8", "space_group": "P2/m", "property": "spin–orbit splittings at the band edges", "method": {"name": "r²SCAN with spin–orbit coupling", "program": "dft", "known_error": "In our tests on 11 semiconductors with no atom heavier than tellurium, r²SCAN's split-off energies were typically 5% under the measured ones (in Carrier and Wei, arXiv:cond-mat/0403409), while its gaps are usually too narrow, and its spin splittings have had only one test against measurement (Sakano et al., arXiv:1205.3005)."}, "notes": ["The bands, and so the gap, were made self-consistent with spin–orbit coupling, with no atom moved.", "The crystal has an inversion, which with time reversal keeps every level twofold, so no band's spins are split.", "Coordinates of k are in the reciprocal axes of the conventional cell.", "The remaining notes are on the crystal's structure and ground state.", "Without spin–orbit coupling, the gap in r²SCAN+rVV10 of a halide of Tl or Pb is typically about 10% too narrow.", "With spin–orbit coupling a gap in r²SCAN+rVV10 is usually too narrow, so it needn't be nearer the real one than the gap without."], "values": {"r²SCAN_gap_without_the_coupling_eV": 2.49, "r²SCAN_gap_with_the_coupling_eV": 2.25, "valence_top_at": "zone-boundary point k = (0, 0.5, 0)", "conduction_bottom_at": "zone-boundary point k = (0.5, 0.5, 0)", "valence_spin_splitting_meV": 0, "valence_spin_splitting_coefficient_α_eV_Å": 0, "conduction_spin_splitting_meV": 0, "conduction_spin_splitting_coefficient_α_eV_Å": 0}, "structure": {"cell": {"a": 6.779, "b": 8.926, "c": 7.052, "beta": 90.22}, "sites": [["Sr", "1a", 0, 0, 0], ["Pb", "1b", 0, 0.5, 0], ["Sn", "2l", 0.5, 0.251, 0.5], ["Br", "2m", 0.2507, 0, 0.6429], ["Br", "2n", 0.2492, 0.5, 0.6447], ["Br", "4o", 0.2571, 0.2515, 0.1496]], "relaxed_in": "r²SCAN+rVV10", "starting_structure": "a calculated one from the Alexandria database"}, "ground_state": {"method": "r²SCAN+rVV10", "program": "dft", "energy_above_hull_meV_per_atom": 57, "magnetic_order": "none"}, "notes_on_the_results": {"notes": ["Without the coupling, neither edge is a threefold level that lies clear of the other bands, so no split-off energy is given."]}, "run_times": {"this_property": ["r²SCAN single point, 2 runs (12 atoms): 7 s (24 k-points) and 20 s (96 k-points) on 4 vCPUs (Intel Xeon).", "r²SCAN single point with band energies (12 atoms, 24 k-points, bands at 71 k-points): 11 s on 16 vCPUs (Intel Xeon).", "r²SCAN single point with band energies, 3 runs (12 atoms, 24 k-points): from 12 s (bands at 20 k-points) to 16 s (bands at 28 k-points) on 4 vCPUs (Intel Xeon), summing to 41 s.", "r²SCAN+SOC single point with band energies (12 atoms, 24 k-points, with a search for the band edges over many further k-points): 14 s on 16 vCPUs (Intel Xeon).", "Together these used 11 vCPU-minutes."]}}